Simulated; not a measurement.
{"formula": "Sb3As", "space_group": "Pmm2", "property": "band gap", "method": {"name": "HSE06, without phonons or spin–orbit coupling, but for the values that name the coupling", "program": "our DFT code", "known_error": "In our tests HSE06 closed several narrow gaps, of up to 0.3 eV, and an optical one of 0.75 eV. A zero can also be false where the real crystal has a lower symmetry."}, "structure": {"cell": {"a": 4.139, "b": 6.025, "c": 4.54}, "sites": [["Sb", "1a", 0, 0, 0], ["Sb", "1b", 0, 0.5, 0.1038], ["Sb", "1c", 0.5, 0, 0.5686], ["As", "1d", 0.5, 0.5, 0.4913]], "relaxed_in": "r²SCAN+rVV10", "starting_structure": "a calculated one from the Alexandria database"}, "values": {"band_gap_eV": 0.0, "band_gap_with_spin_orbit_eV": 0.0}, "ground_state": {"method": "r²SCAN+rVV10", "program": "our DFT code", "energy_above_hull_meV_per_atom": 35, "band_gap_eV": 0.0, "band_gap_with_spin_orbit_eV": 0.0, "magnetic_order": "none"}, "repeats": [{"of": "relaxation and ground state", "report": ["VASP relaxed Sb₃As again in r²SCAN+rVV10, from our DFT code's structure but with its own starting spins, with VASP's own PAW files and energies of the elements. Our DFT code's values are in brackets.", "It has space group Pmm2, with a = 4.133 Å (4.139 Å), b = 6.027 Å (6.025 Å), c = 4.590 Å (4.540 Å), and no atom shifted by more than 0.019 Å within the cell.", "Formation energy: 0.033 eV per atom (0.030).", "Volume: 28.59 Å³ per atom (28.30).", "Gap in HSE06: 0.00 eV (0.00).", "Gap in r²SCAN+rVV10: 0.00 eV (0.00)."], "run_times": {"this_calculation": ["The learned potential PET-OMat, finite-difference Hessian to precondition DFT's relaxation, 3 runs (4 atoms): 7 to 9 s each on 4 vCPUs (AMD EPYC), summing to 24 s.", "Our DFT code, HSE06 single point with band energies (4 atoms, 24 k-points, bands at 3 k-points): 9 s on 16 vCPUs (AMD EPYC)."]}}], "notes_on_the_results": {"notes": ["The valence and conduction bands overlap, by at least 0.49 eV.", "When HSE06 is made self-consistent with spin–orbit coupling, any gap is still under 0.05 eV."]}, "run_times": {"this_property": ["Our DFT code, HSE06 single point with band energies (4 atoms, 180 k-points, bands at 13 k-points): 24 s on 16 vCPUs (AMD EPYC).", "Our DFT code, HSE06+SOC single point with band energies (4 atoms, 180 k-points, bands at 4 k-points): 2.5 min on 16 vCPUs (AMD EPYC).", "Together these used 46 vCPU-minutes."]}}